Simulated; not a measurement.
{"formula": "BaIn3Bi4", "space_group": "C2/m", "property": "relaxed structure and formation energy", "method": {"name": "r²SCAN+rVV10", "program": "dft"}, "notes": ["The values with spin–orbit coupling rest on a further run, with no atom moved. All the others leave it out.", "The hull is built from a list of measured and predicted phases of these elements, in the same method. Most of those were relaxed by a learned potential and then loosely by DFT, which in a few left the potential's cell as it was.", "Without spin–orbit coupling, which lowers free atoms of Tl, Pb, Bi and Po, the cohesive energy is too high.", "The states at the Fermi level are averaged over about 0.1 eV.", "A label such as In1 counts that element's sites, in the structure's order.", "The formation energy is relative to bcc Ba, fcc In and rhombohedral Bi.", "Our list of phases has no other structure of this formula, so none was compared."], "caution": "Some of these results are doubtful; see the notes after them.", "values": {"formation_energy_eV_per_atom": -0.235, "energy_above_hull_meV_per_atom": 112, "cohesive_energy_eV_per_atom": 2.78, "band_gap_eV": 0.0, "states_at_fermi_level_per_eV_per_atom": 0.41, "unenhanced_sommerfeld_coefficient_mJ_per_K2_per_mol_of_atoms": 0.98, "density_g_per_cm3": 8.39, "volume_Å3_per_atom": 32.6, "magnetic_order": "none", "formation_energy_with_spin_orbit_eV_per_atom": -0.233, "band_gap_with_spin_orbit_eV": 0.0, "states_at_fermi_level_with_spin_orbit_per_eV_per_atom": 0.44, "dimensions_of_bonding": 3, "is_polar": false, "nearest_neighbours_Å": {"In–In": 2.94, "In–Bi": 2.97, "Ba–Bi": 3.76}, "neighbours": {"Ba": "10 Bi at 3.76 to 4.41 Å and 8 In (4 at 3.90 and 4 at 4.33 Å)", "In1": "2 In at 2.94 Å (180° apart), 6 Bi (4 at 3.29 and 2 at 3.38 Å) and 4 Ba at 4.33 Å", "In2": "1 In at 2.94 Å, 4 Bi (1 at 2.97, 1 at 2.99 and 2 at 3.22 Å) and 2 Ba at 3.90 Å [3 more Bi at 3.82 Å]", "Bi1": "5 In (1 at 2.97, 2 at 3.22 and 2 at 3.29 Å), 3 Bi (2 at 3.54 and 1 at 3.75 Å) and 2 Ba at 3.76 and 3.96 Å", "Bi2": "2 In at 2.99 and 3.38 Å, 6 Bi (4 at 3.41 to 3.54 and 2 at 4.20 to 4.25 Å) and 3 Ba (2 at 4.08 and 1 at 4.41 Å) [3 more In at 3.82 Å]"}, "lowest_mixture_of_other_formulas": [{"formula": "BaIn2Bi2", "space_group": "P2_1/m", "share_of_atoms": 0.625, "formation_energy_eV_per_atom": -0.538, "structure_is_by_analogy": true}, {"formula": "InBi", "space_group": "F-43m", "share_of_atoms": 0.25, "formation_energy_eV_per_atom": -0.04, "structure_is_from": "the Materials Project"}, {"formula": "Bi", "share_of_atoms": 0.125}], "energy_above_that_mixture_meV_per_atom": 112}, "structure": {"cell": {"a": 14.594, "b": 5.407, "c": 6.757, "beta": 102.03}, "sites": [["Ba", "2a", 0, 0, 0], ["In", "2d", 0, 0.5, 0.5], ["In", "4i", 0.3375, 0, 0.693], ["Bi", "4i", 0.1312, 0, 0.5423], ["Bi", "4i", 0.3087, 0, 0.1181]], "relaxed_in": "r²SCAN+rVV10", "before_relaxation": {"source": "a calculated one from the Alexandria database", "space_group": "C2/m", "cell": {"a": 15.153, "b": 5.65, "c": 6.404, "beta": 102}, "sites": [["Ba", "2a", 0, 0, 0], ["In", "2d", 0, 0.5, 0.5], ["In", "4i", 0.3472, 0, 0.762], ["Bi", "4i", 0.1348, 0, 0.5551], ["Bi", "4i", 0.2801, 0, 0.2113]]}}, "notes_on_the_results": {"notes": ["DFT reaches this structure both by itself and after a learned potential has taken the relaxation's first steps. No distortion of lower symmetry was looked for, except any that an order of spins or orbitals brings, so the crystal may be unstable against one.", "The crystal's relaxation moved far from the starting structure.", "The InBi in the mixture lies 13 meV per atom below a measured form, which is in space group P4/nmm (COD 9008957).", "No moments survive from a start with parallel spins."], "on_the_method": {"known_error": "On compounds with a large volume per atom in our tests, it missed measured formation enthalpies by 0.06 eV per atom and volumes by 1.7% on average. Its competing phases and elements may have used any of our builds. Put on one zero, their energies agreed within 0.13 meV per atom in nine of ten, but about one magnetic run in fifty ended in another state."}}, "run_times": {"relaxation_and_ground_state": ["The learned potential PET-MAD, first guess at the structure, which DFT may not use (8 atoms): 12 s on 4 vCPUs (AMD EPYC).", "r²SCAN+rVV10 single point, 3 runs (8 atoms): from 11 s (135 k-points, light settings) to 15 s (48 k-points, spin-polarised) on 4 vCPUs (AMD EPYC), summing to 40 s.", "r²SCAN+rVV10 single point, 2 runs (8 atoms): 5 s (135 k-points, spin-polarised, light settings) and 11 s (360 k-points) on 16 vCPUs (AMD EPYC).", "r²SCAN+rVV10 relaxation, 4 runs (8 atoms): from 11 s (162 k-points, 5 steps) to 38 s (360 k-points, 7 steps) on 16 vCPUs, summing to 90 s.", "r²SCAN+rVV10 single point with band energies (8 atoms, 192 k-points, bands at 258 k-points): 15 s on 16 vCPUs (AMD EPYC).", "r²SCAN+rVV10 single point with density of states (8 atoms, 100 k-points, 800-point k-mesh for the density of states): 9 s on 16 vCPUs (AMD EPYC).", "r²SCAN+rVV10+SOC single point with density of states (8 atoms, 100 k-points, 800-point k-mesh for the density of states): 35 s on 16 vCPUs (AMD EPYC).", "Together these used 47 vCPU-minutes."]}}